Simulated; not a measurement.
{"formula": "MgIrGa2", "space_group": "P2_1/c", "property": "barrier to an atom's migration", "of": {"atom": "Mg", "mechanism": "interstitial", "path": "the easiest that leads in all three directions"}, "method": {"name": "r²SCAN in a supercell, on paths from nudged elastic bands in the learned potential PET-MAD", "program": "The DFT code, with UPET 0.3.1 and ASE 3.30 for the paths", "known_error": "For insulators' own interstitials we have compared only four barriers with measurements, and plain r²SCAN was 0.2 to 0.4 eV too low for F in three fluorites, and 0.06 for Ag in AgBr; the highest of those barriers is about 1.0 eV."}, "notes": ["The barrier is the least energy, above the lowest form of one isolated interstitial, at which the hops that were found join into one network in three directions. The energy to make the interstitial, its binding to other defects, and zero-point motion are left out.", "The supercell has 64 atoms and repeats every 10.5 Å, with the crystal's lattice held. The supercell is neutral, but its interstitial may pass charge to the crystal's bands, and a real one may be charged.", "The potential's own figures, the hops' lengths and the size corrections come from structures that the learned potential PET-MAD relaxed and DFT didn't. The potential was trained on r²SCAN.", "Each energy has its own size correction, for the strain between the defect and its periodic copies, which the potential finds in a cell of 320 atoms.", "For such a defect a potential can be much farther from DFT than for a simple ion in a salt.", "The search follows a limited number of forms and hops, and can miss a lower path.", "Fixed settings of the search for hops, unless a run says otherwise: BFGS relaxes the defect's forms to 0.015 eV/Å or for 150 steps, whichever comes first. Each hop is first relaxed halfway along, in up to 5 of the roomiest ways past the atoms in between. Only hops that may bear on a barrier, and a few more, get a band, by one of those ways. Another way gets one only if its middle lies below that band's top, so a lower way can be missed. A band starts with 5 to 9 images between its ends, and has springs of 1 eV/Å² and the improved tangent. FIRE moves it to 0.3 eV/Å or for 25 steps, and then, with its top image climbing and looser limits for the others, to 0.04 eV/Å or for 80 steps. A band that passes a resting place is split there. A top image that hasn't settled is then moved on its own, by BFGS. A hop is given up if its ends relax to other places, if over 0.12 eV/Å is left on its top image, or if an atom jumps over 2.2 Å between images. In a larger cell BFGS relaxes each form and saddle to 0.01 eV/Å or for 110 steps, with a saddle kept from moving along its unstable mode, or along its band if none is found. It counts as lost there if its fastest atom's distance to one of its 4 nearest neighbours changes by over 0.3 Å. Any band still running 120 minutes into the search is stopped, and so is any relaxation at 180 minutes.", "Fixed settings of the denser bands in PET-MAD: up to 12 hops that still have no saddle, and may decide the easiest path or the barrier that was asked for, get such bands from two starts, and keep the lower. Those have 7 to 35 images between their ends, whatever number the run has set, and springs of 5 eV/Å². FIRE moves them whole for up to 250 steps, and only then do their top images climb, by BFGS. They are given up 220 minutes into the search, and in this potential the search's other two limits on time are 180 minutes longer than usual.", "Fixed settings of DFT's correction of a hop: it takes up to 10 quasi-Newton steps, which start from the potential's force constants and move no atom over 0.2 Å. They end once the next is predicted to change the energy by under 0.02 eV, or 0.06 after the last that is allowed, and that change is added. A saddle whose first forces reach 0.15 eV/Å (rms) is also tested by a step off it, if any step is left.", "The values leave out spin–orbit coupling.", "The remaining notes are on the crystal's structure and ground state.", "In an intermetallic compound, boride, carbide or silicide of a transition metal, the gap in r²SCAN can be too wide as well as too narrow."], "caution": "Some of these results are doubtful; see the notes after them.", "values": {"barrier_in_all_three_directions_eV": 1.25, "hops_calculated_in_DFT": [{"between": "form A and form B", "atoms_move_in_step": false, "atoms_move_by_Å": [2.93, 2.93], "saddle_above_the_lowest_form_eV": 1.25}, {"between": "form A and form B", "length_Å": 4.48, "saddle_above_the_lowest_form_eV": 1.25}, {"between": "form A and form B", "length_Å": 3.71, "saddle_above_the_lowest_form_eV": 1.25}, {"between": "form A and form B", "atoms_move_by_Å": [2.93, 2.41], "saddle_above_the_lowest_form_eV": 1.58}, {"between": "form A and form A", "atoms_move_by_Å": [4.14, 2.41], "saddle_above_the_lowest_form_eV": 1.59}], "energy_above_the_lowest_form_eV": {"form A": 0.0, "form B": 0.22}, "neighbours_of_the_atom_that_moves_farthest": {"at_the_limiting_saddle": "4 Ga at 2.53 to 2.59 Å and 2 Mg at 2.56 Å", "nearest_other_atom_there": "Ir at 3.08 Å", "nearest_Ga_there_had_they_not_moved": "2.04 to 2.30 Å", "nearest_Ga_when_it_is_on_its_lattice_site": "8 at 2.82 to 3.14 Å"}, "size_correction_in_the_barrier_eV": -0.06, "by_the_learned_potential_alone": {"barrier_in_all_three_directions_eV": 1.39, "energies_along_the_limiting_hop_without_size_correction_eV": [0.01, 0.6, 1.31, 1.14, 0.7, 0.57, 1.03, 1.46, 0.79, 0.3, 0.15], "limiting_hop_bows_by_Å": 2.2}}, "structure": {"cell": {"a": 5.228, "b": 7.523, "c": 8.189, "beta": 125.07}, "sites": [["Mg", "4e", 0.1939, 0.0487, 0.3057], ["Ir", "4e", 0.2903, 0.1029, 0.6965], ["Ga", "4e", 0.2209, 0.7234, 0.0835], ["Ga", "4e", 0.3731, 0.1359, 0.0324]], "relaxed_in": "r²SCAN", "starting_structure": "a guess, made by putting other elements into another crystal's structure, and relaxing or resizing it with learned potentials"}, "ground_state": {"method": "r²SCAN", "program": "dft", "energy_above_hull_meV_per_atom": 0, "magnetic_order": "none"}, "notes_on_the_results": {"notes": ["As the potential relaxes it, without DFT, the interstitial can rest in several forms. Form A is at (0.74, 0.24, 0.10), with 4 Ga at 2.50 to 2.89 Å, 4 Ir at 2.69 to 3.03 Å and 3 Mg at 2.73 to 2.90 Å. Form B, which is 0.10 eV higher, is at (0.36, 0.13, 0.03), with 4 Ga at 2.62 to 2.85 Å, 3 Ir at 2.64 to 2.69 Å and 3 Mg at 2.85 to 2.94 Å (2 atoms of Ga have moved up to 2.8 Å).", "The path passes a resting place that DFT didn't calculate, and that the potential, on a structure that it alone relaxed, puts within 0.07 eV of the lowest form. If DFT had it lower than that form, the barrier would be higher by the difference. The path also needs 3 other kinds of hop, with lower saddles, which this calculation left to the potential. As the potential relaxes it, the path of the 1.25 eV hop bows 2.2 Å, so there may be other ways between its ends, which weren't followed.", "In the potential, and before any correction for the cell's size, the limiting hop has a resting place on the way, 0.89 eV below the saddle.", "The interstitial and the saddle were both started with a spin, and ended with none.", "On the potential's interstitial and saddle, r²SCAN found forces of 0.13 eV/Å (rms). Relaxing them in r²SCAN moved atoms by up to 0.17 Å. That took 1 step for the interstitial and 1 step for the saddle.", "Of 40 candidate hops, the potential has a finished band for 38. With no correction for the cell's size, it has the limiting hop's top at 1.46 eV. The lowest hops that this calculation left to the potential are one from form A to form A, in which 2 atoms move together, by 2.44 and 2.41 Å, with its top at 0.56 eV; one from form A to form B, of 1.89 Å, at 0.78 eV; one from form B to form B, in which 2 atoms move, but not in step, by 2.94 and 2.85 Å, at 1.07 eV by a path that bows 2.3 Å. Those with no finished band include one from form A to form A, in which 2 atoms move, by 2.93 and 2.41 Å, whose roughly relaxed middle lies at 1.50 eV.", "The limiting hop has another hump, at 1.31 eV in the potential, which DFT didn't calculate, so the barrier may be higher.", "The easiest path, which crosses the crystal along b, takes 0.50 eV, by a calculation that rests partly on structures which only the potential relaxed.", "In the supercell the potential has 0.56 eV for the saddle that limits its own easiest path, and on the same structures, with no atom moved, a second potential, PET-OMat, has 0.50 eV.", "The remaining notes are on the crystal's structure and ground state.", "Learned potentials relaxed some other structures of this formula and put them higher, and DFT didn't calculate them, so one may still be lower."]}, "run_times": {"this_property": ["The learned potential PET-MAD, relaxations and nudged elastic bands for an interstitial's hops, then single points of the smaller cell in PET-OMat (65 atoms, at least 38 paths, minima and saddles relaxed again with 321 atoms): 4.3 h on 16 vCPUs (Intel Xeon).", "The learned potential PET-MAD, finite-difference Hessian to precondition DFT's steps, 7 runs (65 atoms): 46 to 73 s each on 4 vCPUs (AMD EPYC), summing to 7.1 min.", "r²SCAN single point, 16 runs (65 atoms, 4 k-points, spin-polarised): 26 s to 2.1 min each on 16 vCPUs, summing to 12 min.", "Together these used 72 vCPU-hours."]}}